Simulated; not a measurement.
{"formula": "HfSi", "space_group": "Pnma", "property": "electron–phonon coupling and superconductivity", "method": {"name": "Harmonic phonons and their coupling to the electrons by linear response in PBEsol, with spin–orbit coupling, and then the isotropic Eliashberg equations, with an assumed μ* of 0.13, the conventional value (arXiv:cond-mat/9604124), which we take at the phonons' root mean square energy", "program": "dft", "known_error": "In our tests on 11 heavy superconductors it gave 0.4 to 3.4 times the measured transition temperatures, and typically 0.8 times."}, "notes": ["The mesh of phonons stands for a supercell 11 Å wide. The electrons' smearing of 0.4 eV, with which the phonons were calculated, can hide a weak charge-density wave. For the sums over the Fermi surface, the phonons and their coupling were interpolated onto a much denser mesh.", "A transition temperature of zero means that none was found down to 0.1 K.", "It's in PBEsol since we don't run r²SCAN's linear response with spin–orbit coupling."], "caution": "Some of these results are doubtful; see the notes after them.", "values": {"electron_phonon_coupling_lambda": 0.13, "lambda_by_the_element_that_moves": {"Hf": 0.08, "Si": 0.05}, "three_lowest_branches_share_of_lambda_percent": 16, "most_strongly_coupled_share_of_the_zone_that_gives_half_of_lambda_percent": 30, "superconducting_temperature_K": 0.0, "superconducting_temperature_at_other_mu_star_K": {"0.10": 0, "0.16": 0}, "superconducting_temperature_anisotropic_K": 0.0, "sommerfeld_coefficient_with_phonon_enhancement_mJ_per_K2_per_mol_of_formula_units": 0.97, "states_of_both_spins_at_fermi_level_per_eV_per_atom": 0.18, "plasma_energy_eV": 2.4, "root_mean_square_fermi_speed_1e6_m_per_s": 0.45, "coupling_weighted_logarithmic_mean_phonon_energy_meV": 21, "coupling_weighted_root_mean_square_phonon_energy_meV": 28, "lambda_times_mean_square_phonon_energy_meV2": 100, "phonon_energy_below_which_half_of_lambda_lies_meV": 17, "highest_phonon_energy_meV": 52}, "structure": {"cell": {"a": 6.868, "b": 3.772, "c": 5.226}, "sites": [["Hf", "4c", 0.1755, 0.25, 0.1257], ["Si", "4c", 0.043, 0.25, 0.6392]], "relaxed_in": "r²SCAN", "starting_structure": "a measured one from the Crystallography Open Database"}, "ground_state": {"method": "r²SCAN", "program": "dft", "energy_above_hull_meV_per_atom": 0, "magnetic_order": "none"}, "notes_on_the_results": {"notes": ["The values aren't for the structure given, but for the one to which it relaxes again in PBEsol without spin–orbit coupling, where its volume is 1.5% smaller.", "With an eighth of the points on the mesh for the Fermi surface, λ comes out within 1%. The full mesh's density of states is within 3% of the converged one. The phonons' own mesh wasn't refined. At q = (0, 0.5, 0), q = (0, 0.5, 0.5), q = (0.5, 0, 0), q = (0.5, 0, 0.5), q = (0.5, 0.5, 0) and q = (0.5, 0.5, 0.5) in the reciprocal axes of the cell that is given, where a distortion would double the primitive cell, the phonons are merely interpolated, so an instability there could be missed."]}, "run_times": {"this_property": ["PBEsol single point, 2 runs (8 atoms): 3 s (72 k-points) and 30 s (630 k-points) on 4 vCPUs (AMD EPYC).", "PBEsol relaxation (8 atoms, 280 k-points, 6 steps): 35 s on 4 vCPUs (Intel Xeon Platinum 8259CL).", "PBEsol+SOC DFPT electron–phonon coupling with its ground state, Boltzmann resistivity and Eliashberg equations (8 atoms, 324 k-points, 12-point q-mesh, 6,144-point fine k- and q-mesh): 3.1 h on 60 vCPUs (Intel Xeon).", "Together these used 189 vCPU-hours."]}}